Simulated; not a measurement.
{"formula": "MgZr5N6", "space_group": "C2/m", "property": "dilute substitutional solute", "of": {"solute": "Si"}, "method": {"name": "r²SCAN supercell, relaxed in a fixed cell and corrected for its strain", "program": "dft", "known_error": "In pure non-magnetic metals, plain r²SCAN missed 22 measured heats of solution by 0.13 eV on average and up to 0.5, 32 changes of volume by 0.6 Å³ and up to 3.8, with transition metals' the worst, and 18 bindings with a vacancy by 0.07 eV and up to 0.2, and all three heats at saturation were 0.3 to 0.7 eV too high; no compound was checked."}, "notes": ["One atom of Si took the place of one of Zr or Mg or N in a supercell of 72 atoms that repeats every 9.7 Å, and the atoms were relaxed in the fixed cell. Each of six unlike sites was calculated.", "An element's sites are numbered in the order in which the structure lists them."], "structure": {"cell": {"a": 5.576, "b": 9.67, "c": 5.575, "beta": 109.55}, "sites": [["Mg", "2a", 0, 0, 0], ["Zr", "2d", 0, 0.5, 0.5], ["Zr", "4g", 0, 0.3342, 0], ["Zr", "4h", 0, 0.1628, 0.5], ["N", "4i", 0.2463, 0, 0.7557], ["N", "8j", 0.2479, 0.1648, 0.2499]], "relaxed_in": "r²SCAN", "starting_structure": "a calculated one from the Alexandria database"}, "values": {"replaces": "Zr", "site": ["Zr", "2d", 0, 0.5, 0.5], "heat_of_solution_from_its_element_eV": 2.11, "chemical_potential_of_the_replaced_atom_for_that_heat_from_its_element_eV": -2.88, "heat_of_solution_at_saturation_eV": 3.77, "change_of_volume_Å3_per_solute_atom": -4.7}, "ground_state": {"method": "r²SCAN", "program": "dft", "energy_above_hull_meV_per_atom": 17, "magnetic_order": "none"}, "notes_on_the_results": {"notes": ["Its heat of solution on Zr1 is 2.11 eV, counted from Si (space group Fd-3m). That is for the growth of the host that favours the solute most, with a chemical potential, counted from the element at 0 K, of −2.88 eV for Zr, in equilibrium with N₂ gas at 1000 K and 1 bar and solid ZrN from our own calculations. The heat would be 2.13 eV on Zr3, 2.14 eV on Mg, 2.49 eV on Zr2, 3.29 eV on N2 and 3.38 eV on N1, in the growth that favours each. So those differences needn't be site preferences. The Si prefers the site of Zr1 to that of Mg by 0.03 eV where the host is grown poorest in Zr or Mg, and the site of N2 to that of Zr1 by 0.57 eV where it is poorest in N. At saturation the heat on Zr1 is 3.77 eV, with chemical potentials, counted from the elements at 0 K, of −1.66 eV for Si and −2.88 eV for Zr, in equilibrium with solid ZrN from our own calculations, solid MgZr₃N₄ from our own calculations and solid MgSiN₂ from the Materials Project. That heat depends on how stable solid ZrN and solid MgZr₃N₄ really are, for which only a predicted structure was used. The higher the heat at saturation, the less dissolves.", "With the Si on Zr1, relaxing moves the nearest atoms: 6 N by between 0.38 Å inwards and 0.02 Å outwards. The Si ends 0.33 Å off the site, and as nearest neighbours has 6 N at 1.85 to 2.57 Å. By the cell's stress and the host's bulk modulus, each atom of Si would shrink the crystal by 4.7 Å³, or 40% of a mean atom's volume. For the fixed cell's strain, 0.01 eV has been taken off its energy there. This state has no moments, and no run started with one on the solute.", "On Zr3 the Si would change the volume by −7.2 Å³, and has 6 N at 2.02 to 2.06 Å. On Mg it would change the volume by −4.3 Å³, and has 6 N at 2.00 to 2.05 Å. On Zr2 it would change the volume by −4.3 Å³, and has 6 N at 1.83 to 2.68 Å. On N2 it would change the volume by +14.7 Å³, and has 1 Mg at 2.37 Å and 5 Zr at 2.42 to 2.48 Å.", "No site between the atoms was calculated. Each cell was relaxed again after the Si had been pushed 0.3 Å off its place, so that no symmetry could hold it. That lowered the cell's energy by 0.02 eV for the lone Si on Zr1 and 0.11 eV for the lone Si on Zr2, and the results above are for those forms. A lower form may still have been missed. Zero-point motion and the entropy of vibrations are left out."]}, "run_times": {"this_property": ["Choice of a supercell: 3 s on 16 vCPUs (Intel Xeon).", "r²SCAN single point, 3 runs (12 atoms, 1,080 k-points): 80 s to 1.8 min each on 4 vCPUs, summing to 4.5 min.", "r²SCAN single point, 16 runs (72 atoms): from 25 s (24 k-points, spin-polarised) to 9.4 min (180 k-points) on 16 vCPUs, summing to 43 min.", "r²SCAN relaxation in a fixed cell, 20 runs (72 atoms, 24 k-points): from 17 s (4 steps) to 3.4 min (7 steps) on 16 vCPUs, summing to 24 min.", "Together these used 18 vCPU-hours.", "Its runs, timed or not, include those on the perfect crystal, but not any shared ones behind its elements' energies and its competing phases."]}}